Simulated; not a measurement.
{"subject": "A step of wet etching: the Zr–N bond of ZrF₃–NH₂, attacked in water by H₂O₂, keeping its O–O bond, with 3 further water molecules", "context": "The cluster is a free molecule that stands for one site of the oxidised surface of a nitride of Zr, with no lattice to hold it. A metal starts with at most four neighbours here, fewer than it has in many solids, and so may react far more easily than its film. Its levels include its uptake of water, which is taken to be fast, so they aren't like for like with a nonmetal's. It can take up only the case's own few waters, which it shares with any second metal, so it may still have too few. The etchant is met in peroxide baths. Clusters and etchants are crossed systematically, so this needn't be a workable etch, and one step's rate isn't a film's etch rate.", "cluster_smiles": "[F][Zr:1]([F])([F])[NH2:2]", "etchant_smiles": "[OH:3]O", "numbered_atoms": "1 is the centre, 2 leaves it, and 3 or an atom like it attacks. Protons on N, O, S and halogens are free to move, so the names are of the starting forms.", "total_charge": 0, "method": {"search": "A learned potential (OrbMol-v2), with a correction for the solvent that we fitted to DFT, searched at random for the complexes, intermediates and saddles, with protons passing directly or by way of the other molecules. It kept only paths on which the named etchant breaks the named bond, though a water may bind the centre too, and which leave the cluster's other bonds whole. So an attack by another of the molecules, on another bond or on a capping group may be faster. Most of that search ran on a quicker network that we taught to copy the potential, which then refined the lowest. A second search tried more of the waters on each metal, and other ways of sharing them and their protons, at the minima and saddles of the likelier paths, and a third did so again at those that then seemed to decide the barrier. DFT converged those that seemed clearly lower, and ωB97M-V chose among them. B3LYP-D4 binds each of a metal's ligands about 10 kJ/mol more weakly than ωB97M-V. That, and its liking for H₃O⁺, were then allowed for in choosing those forms, the paths and the side wells. All structures are closed shells, so no path by way of radicals, or of the solid's own electrons and holes, was searched.", "structures_and_vibrations": "B3LYP-D4 in PySCF, in a C-PCM continuum of water with SMD's radii (but at least 2 Å for metals), then converged the lowest candidates, followed each saddle downhill to both its ends by relaxations in short steps, and gave the vibrations, by differences of its forces. Its basis is def2-SVP on H to F, and def2-TZVP on heavier atoms without the main groups' f functions, with diffuse functions on N, chalcogens and halogens. Every structure, vibration and energy here is from DFT or beyond. ", "energies": "Final energies are single points by PySCF, in the def2-TZVPD basis with density fitting, in SMD's continuum of water at 25 °C, with SMD18's radii for Br and I and at least 2 Å for each metal. Elements past Kr have def2's scalar-relativistic core potentials, and there is no other relativity, no spin–orbit coupling and no counterpoise correction. The second continuum is C-PCM, with 1.2 times the van der Waals radii (1.32 Å for H, and at least 2.4 Å for metals) and no surface tensions. The values in a vacuum are on the same structures. There most ions with two or more negative charges don't bind their last electrons, which only the basis holds in. CCSD(T) is a composite estimate of its basis limit in a vacuum, with ωB97M-V's solvation energy added: Hartree–Fock in quadruple zeta, MP2's correlation extrapolated from triple and quadruple zeta (both by PySCF), and Psi4's DLPNO-CCSD(T) less its local MP2 in triple zeta, with its normal cut-offs, but for a tight one on pairs and looser ones on triples. The bases are jun-cc-pV(n+d)Z for H, B to F and Al to Cl, cc-pwCVnZ for the d block, and aug-cc-pwCVnZ less its highest diffuse shell for the heavier p block, with core potentials from Cu on. The d block's outer cores and the heavier p block's d shells are correlated, and other cores are frozen. On 14 small reactions of ours, the local approximation was 0.014 eV (0.6% of their mean size) from canonical CCSD(T) on average, and at most 0.04 eV (3%), and bound every complex a little too weakly.", "charges_and_bond_orders": "Charges, Wiberg's bond orders (both in intrinsic atomic orbitals) and frontier levels are ωB97M-V's in SMD. Atoms are numbered by their lines in that point's own structure, and angles are in degrees.", "free_energies": "A free energy adds to each method's energy the zero-point and thermal terms of a rigid rotor and harmonic oscillator, with Grimme's free-rotor entropy for soft modes, at 1 mol/L. Each state is the lowest arrangement that was found for it, with no symmetry number or entropy of conformers, so values are for one bond. Changes of conformer and of hydrogen bonds, the moves of protons away from an intermediate's centre or within the reactants' and products' complexes, and a metal's uptake of water are all taken to be fast.", "barriers_and_rates": "The barrier is the largest rise in free energy along the path, from the separate reactants, their complex, or any intermediate that is reached before that rise's top. B3LYP-D4, with estimated thermal terms, judges which minima off the path are so reached. But where such a minimum seemed deep enough to raise the barrier, and its way in lay within about 30 kJ/mol of that top, ωB97M-V at 25 °C settles it for all methods. Every method's barrier is along the path that is lowest by ωB97M-V, which needn't be its own lowest. Rates are Eyring's, with no tunnelling or recrossing. The continuum is that of pure water at 25 °C at every temperature, which is a rough stand-in for a hot or concentrated bath, and its own entropy is counted in the energy. Bringing molecules together costs a gas's entropy here, so a barrier from the separate reactants probably grows too fast with temperature, by roughly 15 kJ/mol in 100 K, and these rates give no reliable activation energy."}, "known_errors": "These calculations missed their check against measurements, in every method. On 31 measured rates of molecules in water, ωB97M-V's barriers are 13 kJ/mol (17%) off on average, which is over a hundredfold in rate. It orders 49 of 53 clearly different pairs of molecules' rates rightly, but its differences are about as far off as the measured ones are large. Against 19 etch rates of Si, Ge and their compounds, each taken as one site's barrier, it's 27 kJ/mol (30%) off, and orders only 16 of 21 clear pairs rightly, so it doesn't predict selectivities. Its 22 activation energies are 30 kJ/mol (51%) too low on average. No molecule tested an oxidation, fluoride's attack on Si, or any bond of Si or Ge but Si–O, and nothing tested HfO₂, ZrO₂, a low-k film or any III–V compound but AlN. For metals, ωB97M-V's barriers are 15 kJ/mol (29%) too low on average for eight exchanges on dissolved Al and Ga. Against nine etch rates of metals' oxides they are 44 (54%) too low, and order only 8 of 14 clear pairs rightly. In our own tests, three new searches in place of the one, with an earlier and less thorough way of following them up, moved 102 barriers by 4 kJ/mol (6%) on average, 13 of them by over 10, and by at most 26. Converging and vibrating the structures again in a triple-zeta basis on every atom moved 21 smaller cases' barriers by 1.2 kJ/mol (1.4%) on average, and by at most 4. The forces leave out the grid's response. Adding it, on a finer grid, moved 34 structures' free energies by 0.3 kJ/mol on average (0.4% of a typical barrier), and by at most 3.", "separate_reactants": {"about": "The zero of every level is the cluster alone at 1 mol/L, and the etchant together with its waters at 1 mol/L, each in the continuum. Its metal has taken up no more water there, so the other levels include any that it then binds.", "cluster": {"centre": "Zr2", "centre's_charge": 2.0, "centre's_neighbours": [{"atoms": "Zr2–N1", "group": "NH₂, which leaves", "length_ang": 2.019, "bond_order": 1.03, "charge": -0.97, "hydrogen_bonds_accepted": 0}, {"atoms": "Zr2–F3", "group": "F", "length_ang": 1.951, "bond_order": 0.75, "charge": -0.55, "hydrogen_bonds_accepted": 0, "angle_from_the_leaving_atom": 108}, {"atoms": "Zr2–F4", "group": "F", "length_ang": 1.948, "bond_order": 0.76, "charge": -0.55, "hydrogen_bonds_accepted": 0, "angle_from_the_leaving_atom": 109}, {"atoms": "Zr2–F5", "group": "F", "length_ang": 1.958, "bond_order": 0.73, "charge": -0.56, "hydrogen_bonds_accepted": 0, "angle_from_the_leaving_atom": 107}], "highest_filled_eV": -9.881, "lowest_empty_eV": 0.636}, "etchant_with_its_waters": {"molecules": "H₂O₂ + 3 H₂O", "highest_filled_eV": -10.452}}, "mechanism": "binding first: the metal takes a new group, beside its waters or in place of one, and the bond breaks afterwards", "lowest_path_found": [{"point": "the reactants' complex", "molecules": "ZrH₆NO₂F₃ + H₂O₂ + H₂O", "free_energy_at_25_C_kJ_per_mol": {"ωB97M-V": -141.0, "PBE0-D3(BJ)": -126.5, "r²SCAN-D4": -141.5, "LC-ωPBE-D3(BJ)": -138.8, "ωB97M-V in C-PCM": -170.2}, "energy_without_thermal_terms_by_ωB97M-V_kJ_per_mol": -206.4, "centre": "Zr2", "centre's_charge": 1.81, "centre's_neighbours": [{"atoms": "Zr2–N5", "group": "NH₃, which leaves", "length_ang": 2.364, "bond_order": 0.35, "charge": -0.81, "hydrogen_bonds_accepted": 0}, {"atoms": "Zr2–F1", "group": "F", "length_ang": 1.99, "bond_order": 0.66, "charge": -0.59, "hydrogen_bonds_accepted": 0, "angle_from_the_leaving_atom": 84}, {"atoms": "Zr2–F3", "group": "F", "length_ang": 2.032, "bond_order": 0.57, "charge": -0.58, "hydrogen_bonds_accepted": 1, "angle_from_the_leaving_atom": 82}, {"atoms": "Zr2–F4", "group": "F", "length_ang": 2.016, "bond_order": 0.62, "charge": -0.56, "hydrogen_bonds_accepted": 1, "angle_from_the_leaving_atom": 170}, {"atoms": "Zr2–O8", "group": "OH", "length_ang": 1.938, "bond_order": 1.02, "charge": -0.79, "hydrogen_bonds_accepted": 0, "angle_from_the_leaving_atom": 90}, {"atoms": "Zr2–O10", "group": "OH₂", "length_ang": 2.299, "bond_order": 0.31, "charge": -0.72, "hydrogen_bonds_accepted": 0, "angle_from_the_leaving_atom": 82}]}, {"point": "saddle 1", "what": "Between the two ends of its descents, Zr2–O6 forms.", "unstable_mode_per_cm": "88i", "that_mode_mostly_changes": ["Zr2–O6"], "free_energy_at_25_C_kJ_per_mol": {"ωB97M-V": -123.6, "PBE0-D3(BJ)": -105.0, "r²SCAN-D4": -124.7, "LC-ωPBE-D3(BJ)": -119.3, "ωB97M-V in C-PCM": -154.2}, "energy_without_thermal_terms_by_ωB97M-V_kJ_per_mol": -189.5, "centre": "Zr2", "centre's_charge": 1.84, "centre's_neighbours": [{"atoms": "Zr2–N5", "group": "NH₃, which leaves", "length_ang": 2.395, "bond_order": 0.33, "charge": -0.8, "hydrogen_bonds_accepted": 0}, {"atoms": "Zr2–F1", "group": "F", "length_ang": 2.024, "bond_order": 0.59, "charge": -0.59, "hydrogen_bonds_accepted": 1, "angle_from_the_leaving_atom": 80}, {"atoms": "Zr2–F3", "group": "F", "length_ang": 1.974, "bond_order": 0.71, "charge": -0.56, "hydrogen_bonds_accepted": 0, "angle_from_the_leaving_atom": 83}, {"atoms": "Zr2–F4", "group": "F", "length_ang": 1.996, "bond_order": 0.66, "charge": -0.59, "hydrogen_bonds_accepted": 0, "angle_from_the_leaving_atom": 80}, {"atoms": "Zr2–O6", "group": "OH(O)", "length_ang": 2.984, "bond_order": 0.09, "charge": -0.41, "hydrogen_bonds_accepted": 0, "angle_from_the_leaving_atom": 126}, {"atoms": "Zr2–O8", "group": "OH", "length_ang": 2.022, "bond_order": 0.78, "charge": -0.82, "hydrogen_bonds_accepted": 1, "angle_from_the_leaving_atom": 167}, {"atoms": "Zr2–O10", "group": "OH₂", "length_ang": 2.298, "bond_order": 0.33, "charge": -0.72, "hydrogen_bonds_accepted": 0, "angle_from_the_leaving_atom": 80}]}, {"point": "intermediate 1", "what": "an intermediate with the bond whole, and a new group other than water on the metal", "molecules": "ZrH₆NO₃F₃ + 2 H₂O", "free_energy_at_25_C_kJ_per_mol": {"ωB97M-V": -127.3, "PBE0-D3(BJ)": -113.9, "r²SCAN-D4": -130.4, "LC-ωPBE-D3(BJ)": -125.5, "ωB97M-V in C-PCM": -155.7}, "energy_without_thermal_terms_by_ωB97M-V_kJ_per_mol": -192.1, "centre": "Zr2", "centre's_charge": 1.81, "centre's_neighbours": [{"atoms": "Zr2–N5", "group": "NH₃, which leaves", "length_ang": 2.375, "bond_order": 0.34, "charge": -0.81, "hydrogen_bonds_accepted": 0}, {"atoms": "Zr2–F1", "group": "F", "length_ang": 2.018, "bond_order": 0.6, "charge": -0.59, "hydrogen_bonds_accepted": 1, "angle_from_the_leaving_atom": 82}, {"atoms": "Zr2–F3", "group": "F", "length_ang": 2.013, "bond_order": 0.61, "charge": -0.57, "hydrogen_bonds_accepted": 1, "angle_from_the_leaving_atom": 82}, {"atoms": "Zr2–F4", "group": "F", "length_ang": 1.988, "bond_order": 0.69, "charge": -0.57, "hydrogen_bonds_accepted": 0, "angle_from_the_leaving_atom": 167}, {"atoms": "Zr2–O6", "group": "OH(O)", "length_ang": 2.369, "bond_order": 0.27, "charge": -0.39, "hydrogen_bonds_accepted": 0, "angle_from_the_leaving_atom": 83}, {"atoms": "Zr2–O8", "group": "OH", "length_ang": 1.932, "bond_order": 1.03, "charge": -0.78, "hydrogen_bonds_accepted": 0, "angle_from_the_leaving_atom": 90}]}, {"point": "saddle 2", "what": "Between the two ends of its descents, H14 moves from O7 to O8, H15 moves from O8 to O9 and H17 moves from O9 to O10.", "unstable_mode_per_cm": "631i", "that_mode_mostly_changes": ["O8–H15", "O9–H15"], "free_energy_at_25_C_kJ_per_mol": {"PBE0-D3(BJ)": -102.6, "r²SCAN-D4": -123.8, "LC-ωPBE-D3(BJ)": -110.6, "ωB97M-V in C-PCM": -133.0}, "energy_without_thermal_terms_by_ωB97M-V_kJ_per_mol": -162.2, "centre": "Zr2", "centre's_charge": 1.83, "centre's_neighbours": [{"atoms": "Zr2–N5", "group": "NH₃, which leaves", "length_ang": 2.395, "bond_order": 0.32, "charge": -0.81, "hydrogen_bonds_accepted": 0}, {"atoms": "Zr2–F1", "group": "F", "length_ang": 1.999, "bond_order": 0.66, "charge": -0.59, "hydrogen_bonds_accepted": 0, "angle_from_the_leaving_atom": 81}, {"atoms": "Zr2–F3", "group": "F", "length_ang": 2.031, "bond_order": 0.58, "charge": -0.6, "hydrogen_bonds_accepted": 1, "angle_from_the_leaving_atom": 83}, {"atoms": "Zr2–F4", "group": "F", "length_ang": 1.995, "bond_order": 0.66, "charge": -0.59, "hydrogen_bonds_accepted": 0, "angle_from_the_leaving_atom": 85}, {"atoms": "Zr2–O7", "group": "O(O)", "length_ang": 2.15, "bond_order": 0.53, "charge": -0.51, "hydrogen_bonds_accepted": 1, "angle_from_the_leaving_atom": 85}, {"atoms": "Zr2–O10", "group": "OH", "length_ang": 2.051, "bond_order": 0.71, "charge": -0.82, "hydrogen_bonds_accepted": 1, "angle_from_the_leaving_atom": 176}], "other_changing_bonds": [{"atoms": "O7–H14", "length_ang": 1.519, "bond_order": 0.19}, {"atoms": "O8–H14", "length_ang": 1.031, "bond_order": 0.65}, {"atoms": "O8–H15", "length_ang": 1.213, "bond_order": 0.42}, {"atoms": "O9–H15", "length_ang": 1.206, "bond_order": 0.42}, {"atoms": "O9–H17", "length_ang": 1.031, "bond_order": 0.64}, {"atoms": "O10–H17", "length_ang": 1.525, "bond_order": 0.19}]}, {"point": "intermediate 2", "what": "an intermediate with the bond whole, and a new group other than water on the metal", "molecules": "ZrH₆NO₃F₃ + 2 H₂O", "free_energy_at_25_C_kJ_per_mol": {"ωB97M-V": -157.9, "PBE0-D3(BJ)": -144.3, "r²SCAN-D4": -166.8, "LC-ωPBE-D3(BJ)": -154.1, "ωB97M-V in C-PCM": -184.8}, "energy_without_thermal_terms_by_ωB97M-V_kJ_per_mol": -223.9, "centre": "Zr2", "centre's_charge": 1.81, "centre's_neighbours": [{"atoms": "Zr2–N5", "group": "NH₃, which leaves", "length_ang": 2.383, "bond_order": 0.34, "charge": -0.8, "hydrogen_bonds_accepted": 0}, {"atoms": "Zr2–F1", "group": "F", "length_ang": 2.006, "bond_order": 0.65, "charge": -0.59, "hydrogen_bonds_accepted": 0, "angle_from_the_leaving_atom": 157}, {"atoms": "Zr2–F3", "group": "F", "length_ang": 1.99, "bond_order": 0.67, "charge": -0.59, "hydrogen_bonds_accepted": 0, "angle_from_the_leaving_atom": 83}, {"atoms": "Zr2–F4", "group": "F", "length_ang": 2.025, "bond_order": 0.59, "charge": -0.58, "hydrogen_bonds_accepted": 1, "angle_from_the_leaving_atom": 80}, {"atoms": "Zr2–O6", "group": "O(O)", "length_ang": 2.063, "bond_order": 0.65, "charge": -0.5, "hydrogen_bonds_accepted": 0, "angle_from_the_leaving_atom": 118}, {"atoms": "Zr2–O7", "group": "OH(O)", "length_ang": 2.22, "bond_order": 0.36, "charge": -0.4, "hydrogen_bonds_accepted": 0, "angle_from_the_leaving_atom": 78}, {"atoms": "Zr2–O9", "group": "OH₂", "length_ang": 2.374, "bond_order": 0.28, "charge": -0.71, "hydrogen_bonds_accepted": 0, "angle_from_the_leaving_atom": 77}]}, {"point": "saddle 3", "what": "Between the two ends of its descents, Zr2–N5 breaks.", "unstable_mode_per_cm": "152i", "that_mode_mostly_changes": ["Zr2–N5"], "free_energy_at_25_C_kJ_per_mol": {"PBE0-D3(BJ)": -87.2, "r²SCAN-D4": -115.2, "LC-ωPBE-D3(BJ)": -98.6, "ωB97M-V in C-PCM": -138.4}, "energy_without_thermal_terms_by_ωB97M-V_kJ_per_mol": -181.0, "centre": "Zr2", "centre's_charge": 1.82, "centre's_neighbours": [{"atoms": "Zr2–N5", "group": "NH₃, which leaves", "length_ang": 3.007, "bond_order": 0.13, "charge": -0.85, "hydrogen_bonds_accepted": 0}, {"atoms": "Zr2–F1", "group": "F", "length_ang": 1.989, "bond_order": 0.68, "charge": -0.58, "hydrogen_bonds_accepted": 0, "angle_from_the_leaving_atom": 136}, {"atoms": "Zr2–F3", "group": "F", "length_ang": 2.006, "bond_order": 0.64, "charge": -0.6, "hydrogen_bonds_accepted": 0, "angle_from_the_leaving_atom": 140}, {"atoms": "Zr2–F4", "group": "F", "length_ang": 1.99, "bond_order": 0.67, "charge": -0.58, "hydrogen_bonds_accepted": 0, "angle_from_the_leaving_atom": 73}, {"atoms": "Zr2–O6", "group": "O(O)", "length_ang": 2.077, "bond_order": 0.61, "charge": -0.53, "hydrogen_bonds_accepted": 0, "angle_from_the_leaving_atom": 69}, {"atoms": "Zr2–O7", "group": "OH(O)", "length_ang": 2.374, "bond_order": 0.24, "charge": -0.41, "hydrogen_bonds_accepted": 0, "angle_from_the_leaving_atom": 103}, {"atoms": "Zr2–O8", "group": "OH₂", "length_ang": 2.368, "bond_order": 0.29, "charge": -0.72, "hydrogen_bonds_accepted": 0, "angle_from_the_leaving_atom": 66}, {"atoms": "Zr2–O10", "group": "OH₂", "length_ang": 2.397, "bond_order": 0.27, "charge": -0.71, "hydrogen_bonds_accepted": 0, "angle_from_the_leaving_atom": 64}]}, {"point": "the products' complex", "molecules": "ZrH₄O₄F₃⁻ + NH₄⁺ + H₂O", "free_energy_at_25_C_kJ_per_mol": {"ωB97M-V": -166.3, "PBE0-D3(BJ)": -152.2, "r²SCAN-D4": -180.1, "LC-ωPBE-D3(BJ)": -160.9, "ωB97M-V in C-PCM": -191.0}, "energy_without_thermal_terms_by_ωB97M-V_kJ_per_mol": -236.7, "centre": "Zr2", "centre's_charge": 1.76, "centre's_neighbours": [{"atoms": "Zr2–N5", "group": "NH₄, which leaves", "length_ang": 3.997, "bond_order": 0, "charge": -0.62, "hydrogen_bonds_accepted": 0}, {"atoms": "Zr2–F1", "group": "F", "length_ang": 2.026, "bond_order": 0.6, "charge": -0.62, "hydrogen_bonds_accepted": 0}, {"atoms": "Zr2–F3", "group": "F", "length_ang": 2.01, "bond_order": 0.63, "charge": -0.61, "hydrogen_bonds_accepted": 0}, {"atoms": "Zr2–F4", "group": "F", "length_ang": 2.046, "bond_order": 0.55, "charge": -0.61, "hydrogen_bonds_accepted": 1}, {"atoms": "Zr2–O6", "group": "O(O)", "length_ang": 2.076, "bond_order": 0.59, "charge": -0.54, "hydrogen_bonds_accepted": 1}, {"atoms": "Zr2–O7", "group": "O(O)", "length_ang": 2.046, "bond_order": 0.69, "charge": -0.55, "hydrogen_bonds_accepted": 0}, {"atoms": "Zr2–O8", "group": "OH₂", "length_ang": 2.386, "bond_order": 0.26, "charge": -0.71, "hydrogen_bonds_accepted": 0}, {"atoms": "Zr2–O10", "group": "OH₂", "length_ang": 2.341, "bond_order": 0.28, "charge": -0.73, "hydrogen_bonds_accepted": 0}]}], "barrier": {"at_25_C_kJ_per_mol": {"ωB97M-V": 47.4, "PBE0-D3(BJ)": 57.1, "r²SCAN-D4": 51.6, "LC-ωPBE-D3(BJ)": 55.5, "ωB97M-V in C-PCM": 46.4}, "range_over_the_methods_kJ_per_mol": 10.7, "that_range_as_percent_of_ωB97M-V's_barrier": 23, "by_ωB97M-V_it_runs": "from intermediate 2 to saddle 3", "its_parts_by_ωB97M-V_kJ_per_mol": {"energy_in_a_vacuum": 70.8, "the_continuum": -27.9, "zero_point_energy": 1.4, "thermal_enthalpy": -1.7, "minus_T_times_entropy": 4.9}, "the_same_rise_by_the_structures'_B3LYP-D4_kJ_per_mol": 54.7}, "rates": [{"celsius": 25, "barrier_by_ωB97M-V_kJ_per_mol": 47.4, "log10_of_the_rate_per_second_with_1_mol_per_L_of_etchant": {"ωB97M-V": 4.5, "PBE0-D3(BJ)": 2.8, "r²SCAN-D4": 3.8, "LC-ωPBE-D3(BJ)": 3.1, "ωB97M-V in C-PCM": 4.7}}, {"celsius": 80, "barrier_by_ωB97M-V_kJ_per_mol": 47.9, "log10_of_the_rate_per_second_with_1_mol_per_L_of_etchant": {"ωB97M-V": 5.8, "PBE0-D3(BJ)": 4.4, "r²SCAN-D4": 5.2, "LC-ωPBE-D3(BJ)": 4.6, "ωB97M-V in C-PCM": 5.9}}], "net_reaction": {"about": "That bond's reaction with the neutral reagent, between separate molecules in the continuum with no explicit water, each at 1 mol/L but for water, which is pure. Against eight measured equilibria, ωB97M-V's net reactions are 28 kJ/mol (109%) too favourable for the four in which HF replaces a borate's OH, and 6 (47%) off on average for the rest.", "smiles": "OO + [NH2][Zr]([F])([F])[F] >> N + O[O][Zr]([F])([F])[F]", "free_energy_at_25_C_kJ_per_mol": {"ωB97M-V": -74.3, "PBE0-D3(BJ)": -69.2, "r²SCAN-D4": -82.0, "LC-ωPBE-D3(BJ)": -71.6, "CCSD(T)": -80.5, "ωB97M-V in C-PCM": -73.3}, "energy_without_thermal_terms_by_ωB97M-V_kJ_per_mol": -81.5}, "other_saddles_or_held_points": {"about": "These are the structures' own B3LYP-D4 energies, with no thermal terms, above the reactants' complex. None is on the paths above.", "list": [{"between": ["the products' complex", "intermediate 1"], "is_a_saddle": true, "energy_kJ_per_mol": 61.9, "changing_bonds_ang": ["Zr–N 3.10", "N–H 1.89"]}]}, "starts_in_the_search": 7997, "series": ["MF₃–NH₂, in which what changes is the element M", "ZrF₃–NH₂ with each etchant"], "structures_ang": {"the separate cluster": ["N 1.111 -0.563 -0.084", "Zr -0.658 0.401 0.059", "F -1.126 1.073 -1.712", "F -0.545 1.754 1.455", "F -2.010 -0.934 0.532", "H 1.375 -1.161 -0.870", "H 1.853 -0.569 0.619"], "the reactants' complex": ["F 2.401 1.201 -0.880", "Zr 0.470 1.133 -0.400", "F -1.395 0.334 -0.298", "F 0.724 1.060 1.598", "N 0.148 0.789 -2.717", "O -0.701 -2.461 1.179", "O -2.028 -1.996 0.864", "O -0.002 2.999 -0.628", "O -0.011 -0.963 3.253", "O 0.941 -1.116 -0.470", "H 0.319 -0.182 -2.996", "H -0.808 1.012 -3.009", "H 0.770 1.370 -3.287", "H -1.858 -1.135 0.406", "H -0.244 3.889 -0.906", "H -0.483 -1.965 2.027", "H 0.249 -0.162 2.745", "H -0.749 -0.680 3.815", "H 0.394 -1.716 0.109", "H 1.862 -1.412 -0.402"], "saddle 1": ["F 0.127 1.024 0.792", "Zr 0.397 -0.856 0.092", "F 1.082 -1.855 1.650", "F -0.262 -2.513 -0.805", "N -1.705 -1.118 1.211", "O 2.814 0.503 1.196", "O 3.720 0.674 0.090", "O 1.913 -0.651 -1.230", "O -2.065 2.189 -0.357", "O -1.005 0.027 -1.501", "H -2.496 -0.793 0.648", "H -1.741 -0.594 2.090", "H -1.897 -2.096 1.445", "H 3.197 0.194 -0.619", "H 1.950 -0.889 -2.167", "H -1.520 0.839 -1.238", "H 2.335 1.352 1.226", "H -1.931 3.040 -0.803", "H -1.615 -0.568 -1.964", "H -1.300 2.089 0.246"], "intermediate 1": ["F 1.523 -2.291 -0.079", "Zr 1.613 -0.335 -0.566", "F 0.907 1.547 -0.457", "F 3.279 0.015 0.461", "N -0.595 -0.773 -1.323", "O 0.568 -0.324 1.560", "O 0.681 -1.534 2.328", "O 2.263 -0.423 -2.383", "O -1.931 0.233 1.580", "O -1.686 2.316 -0.127", "H -0.948 -0.036 -1.941", "H -1.272 -0.856 -0.559", "H -1.961 1.052 1.018", "H 0.925 -2.181 1.627", "H -0.436 -0.106 1.603", "H 2.445 -0.517 -3.324", "H -0.642 -1.647 -1.853", "H -2.259 0.496 2.453", "H -1.744 3.203 0.260", "H -0.729 2.163 -0.279"], "saddle 2": ["F 1.212 -2.821 0.692", "Zr 0.269 -1.112 0.260", "F -1.131 -1.396 1.705", "F 1.077 -0.673 -1.510", "N -1.111 -2.632 -0.975", "O -2.424 0.503 0.364", "O -1.164 0.378 -0.331", "O -0.244 2.736 -0.612", "O 1.848 2.481 0.569", "O 1.523 0.079 1.362", "H -1.493 -3.373 -0.381", "H -0.599 -3.100 -1.729", "H -1.912 -2.167 -1.412", "H -0.657 1.794 -0.545", "H 0.833 2.648 -0.061", "H -0.112 2.922 -1.556", "H 1.789 1.513 0.919", "H 2.606 2.517 -0.038", "H 1.997 -0.168 2.170", "H -2.306 -0.129 1.107"], "intermediate 2": ["F -1.108 -2.411 1.932", "Zr 0.049 -1.036 1.041", "F 1.606 -1.294 2.253", "F -1.518 -0.073 0.192", "N 1.041 1.099 0.674", "O 0.366 -2.494 -0.384", "O 1.293 -1.422 -0.757", "O -1.235 1.472 -2.000", "O -0.716 0.232 2.896", "O 0.403 -0.459 -2.951", "H 2.063 1.070 0.743", "H 0.822 1.473 -0.254", "H 0.932 -1.038 -1.645", "H 0.722 1.796 1.353", "H -1.464 0.978 -1.182", "H -2.072 1.586 -2.475", "H -1.677 0.364 2.963", "H -0.435 -0.074 3.774", "H 1.121 -0.066 -3.471", "H -0.195 0.296 -2.702"], "saddle 3": ["F 2.681 -0.215 1.580", "Zr 1.259 0.243 0.267", "F 2.490 -0.648 -1.044", "F 1.689 1.996 -0.571", "N -1.258 1.888 0.311", "O -0.290 -0.781 1.197", "O 0.481 -1.947 0.752", "O -0.122 -0.047 -1.635", "O -1.109 -2.567 -1.335", "O 1.002 1.744 2.119", "H -1.264 2.909 0.267", "H -1.483 1.553 -0.628", "H -2.036 1.610 0.915", "H -0.081 -2.313 0.015", "H 0.354 0.043 -2.477", "H -0.555 -0.936 -1.664", "H -0.859 -3.269 -1.959", "H -2.050 -2.709 -1.144", "H 1.041 1.318 2.991", "H 0.110 2.126 2.044"], "the products' complex": ["F 1.763 0.184 2.909", "Zr 1.229 -0.189 0.990", "F 3.087 -0.694 0.412", "F -0.512 0.874 1.146", "N -2.244 -1.612 -0.383", "O 0.359 -1.921 0.247", "O 0.548 -1.976 1.717", "O 2.115 2.023 0.868", "O -1.623 1.090 -1.268", "O 1.018 0.446 -1.253", "H -1.229 -1.784 -0.094", "H -2.291 -0.688 -0.848", "H -2.561 -2.344 -1.027", "H -2.852 -1.607 0.443", "H 0.091 0.694 -1.497", "H 2.416 2.324 -0.004", "H -1.421 1.274 -0.324", "H -2.025 1.896 -1.625", "H 2.834 2.237 1.485", "H 1.297 -0.228 -1.894"]}, "run_times": ["search by a learned potential (OrbMol-v2) plus a model of solvation, 5 runs (13 to 20 atoms): 121 to 1,244 s each on 16 vCPUs (AMD EPYC).", "convergence of saddles, with the descents to their ends, by B3LYP-D4 in C-PCM water, in PySCF, 6 runs (20 atoms): 215 to 1,079 s each on 8 vCPUs (AMD EPYC, Intel Xeon).", "relaxation of the lowest candidates by B3LYP-D4 in C-PCM water, in PySCF, 5 runs (20 atoms): 176 to 430 s each on 8 vCPUs (AMD EPYC, Intel Xeon).", "vibrations by B3LYP-D4 in C-PCM water, in PySCF, 8 runs (20 atoms): 361 to 584 s each on 16 vCPUs (AMD EPYC, Intel Xeon).", "def2-TZVPD single points in PySCF, in four functionals in SMD water, and in ωB97M-V also in C-PCM and a vacuum, 16 runs (4 to 20 atoms): 14 to 790 s each on 4 vCPUs (AMD EPYC, Intel Xeon).", "search by a learned potential (OrbMol-v2) plus a model of solvation, 4 runs (4 to 7 atoms): 14 to 141 s each on 4 vCPUs (AMD EPYC).", "relaxation of the lowest candidates by B3LYP-D4 in C-PCM water, in PySCF, 5 runs (4 to 13 atoms): 19 to 130 s each on 4 vCPUs (AMD EPYC, Intel Xeon).", "vibrations by B3LYP-D4 in C-PCM water, in PySCF, 5 runs (4 to 13 atoms): 12 to 184 s each on 4 vCPUs (AMD EPYC, Intel Xeon)."]}